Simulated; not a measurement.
{"film": "Ir", "face": "Ir(111)", "precursor": "Ir(MeCp)(chd)", "co_reactants": ["HCHO"], "abbreviations": {"MeCpH": "1-methylcyclopentadiene, C6H8", "MeCp": "methylcyclopentadienyl, C6H7", "chd": "1,3-cyclohexadiene, C6H8", "C6H6": "benzene, C6H6"}, "about": "A calculated cycle of thermal atomic layer deposition (ALD), in growth on one face of the film itself, so it says nothing of nucleation on another material. Its values are calculated, and use a measurement only where they say so. The precursor and the process may never have been tried, and volatility wasn't calculated. * marks an adsorbed species, (g) a gas and (s) a solid. Formulas show which atoms are joined, and no multiple bonds.", "caveat": "In rev-vdW-DF2's tests of this slab with Cl, CO and an adatom, a finer k-mesh than the energies' moved an energy of adsorption by up to 0.02 eV (1.0%), a wider cell (where the site was the same) by 0.05 eV (2.3%), and more held layers by 0.06 eV (2.9%), where the percentages are of those energies' mean size.", "series": ["Thermal ALD on Ir(111) with HCHO, in which the metal's precursor changes", "Thermal ALD on Ir(111) from Ir(MeCp)(chd), in which the co-reactant changes", "Thermal ALD from Ir(MeCp)(chd) and HCHO, in which the film or its face changes"], "conditions": "Ir(MeCp)(chd) at 10 Pa for 2 s, then HCHO at 100 Pa for 10 s, each followed by 5 s in vacuum.", "method": {"slab": "The slab was cut from the crystal at rev-vdW-DF2's lattice (a = 3.859 Å), and is 11.1 Å thick, with its lowest 67% of atoms held.", "dft": "Plane-wave PAW DFT in our DFT code. Each adsorbed fragment and each step was calculated alone on a slab about 11 to 14 Å wide. Learned potentials proposed poses and paths, and rev-vdW-DF2 gave the structures and the adsorbates' harmonic vibrations. r²SCAN+rVV10, optB88-vdW and RPBE are single points on those. optB88-vdW is close kin to rev-vdW-DF2, so their agreement shows little. RPBE has no dispersion, and can leave a molecule unbound on those structures, which acts as a false barrier to its landing, so its kinetics means little for bulky precursors.", "network": "The steps were listed by rule: the loss of each ligand, the scissions of small fragments, chosen transfers of H and of ligands, and the ways to volatile products. A step outside that list may be faster. A metal complex or silane that any of our cycles doses is taken only in the pose in which it lands, even where a step makes it on the face. Some have a form that is lower by 0.2 to about 2 eV, so such a step can be far too slow. A larger ligand breaks down only by the one or two routes that a rough search with the learned potential PET-MAD found easiest, and takes H in one order. That choice matters: for one Ru precursor, adding other cycles' carbon fragments cut the growth 7 to 600 times, and the precursor's own deposition thousands of times.", "rates": "Harmonic transition-state theory, on the adsorbates' own modes less a saddle's lowest, with those under 50 cm⁻¹ raised to that, and ideal gases with their full entropy. There's no tunnelling, and equivalent paths count once. Diffusion and a molecule's landing in its adsorbed state are assumed to have no barrier. An atom joins or leaves a solid, with no barrier, as a bare adatom. On a flat face a lone one usually lies well above the solid, so the last ligand may leave more easily at a real step or island. A metal atom can also do so with one of the face's O, as at a kink, and in a further run with one halogen. Either can give etching, which may or may not be real. Where DFT's layers of a compound film's own elements, or of Al or Zn, gather into islands, atoms also pass straight between those and the solids, which can speed etching as well as growth, though a step's values are a lone adatom's. Other atoms first have to leave theirs.", "simulation": "Our own mean-field rate equations, with 15 sites a nm² and nothing fitted to measurements, ran from the clean face for up to 100 cycles. Residues can go on building up for thousands, so even a growth that isn't marked as still changing may later fall, or stop. By-products never return, one with a metal, Si or B but no C or H leaves no faster than its vapour pressure in that functional allows (where it isn't also a reactant, and the calculated solids and 100 Pa of O2 can make it up; RPBE's is often many powers of ten above the others', and can give false etching), and the face keeps its structure. In a cycle, residues stay on top and block the face, and a solid that their chemical potentials favour is only noted. The precursor was also run by itself, on the steps that all its cycles on this face share, and once more with its metal's carbides, nitrides, oxides and phosphides free to grow and one atomic layer of the film within reach. Any carbon of its own can also become graphite, with no barrier, in a third such run, and in no other. In those three its own O, and its N except on a nitride, are crowded as its other fragments are. No other solid has a surface of its own, so the model can miss the growth of an oxide that ends a real window. The cycles ended sooner only where they repeated exactly, or were very slow to integrate. Any others are marked as still changing if their deposit varied by over 5% plus 0.005 atoms a nm² in the last 30, unless they swing. A swing's mean can depend on the time steps. Bare foreign adatoms that are under 1e-20 a site name no solid, unless the face also holds islands of them, or bare carbon chains.", "crowding": "A fragment's binding weakens as in DFT's layers of it, or of one with the same two or more atoms other than H, and steeply beyond the densest, which a small cell can make too sharp for a large ligand. Any other, and NH3, is raised by the layer's spreading pressure times its van der Waals footprint, and if it's volatile by at most its binding. Any attraction in DFT's layers is left out, unless single atoms gather into islands. A gas with a calculated vapour pressure counts as volatile above 1e-4 Pa, a sharp switch that can itself start or stop the growth. Only this cycle's own layers lend their curves, so another cycle on this face may crowd the same fragment differently. A molecule that may lie on top of the layer takes almost no room, so one that evaporates slowly can pile up past a layer. A metal complex's saddle is raised as its reactants are, and any other by the mean of its two sides. There are no hydrogen bonds between unlike species, so NH3 and H2O are hindered too much. In 5678 of our rev-vdW-DF2 calculations of a fragment or a saddle in a layer of another, made after this rule was chosen, the mean rise was 0.52 eV, and 0.80 eV by this rule, whose mean error was 0.50 eV (77% of the rises' mean size). 40% of those layers were of O, CO, Cl or F, and 75% on pure metals. A full layer can jam, since a step's products need their whole size in it, which can give a false lack of growth. Growth can be very sensitive to those sizes: making one residue 7% smaller cut one cycle's a hundredfold, and giving fragments that differ only in H their own sizes, in place of one, moved some onsets by over 200 K, in several functionals alike. The model also assumes that H crowds only H, that bare metal atoms crowd only each other, that a co-reactant's own O, N, halogen, Si, B, Al or Zn species crowd only each other (but for O beside a halide or oxide precursor), and that all the rest crowd each other. In DFT's layers those groups do crowd each other. The assumption stands in for a real layer's defects and for reactions on top of it, so the groups' amounts can add up to more than a real face holds. One further run has a single group. Where a layer was calculated in two cells, and its lone fragment binds more strongly in the wider one than in the narrower, that gain counts as part of the crowding here, also for the fragments that take its curve, and so isn't in the printed steps."}, "checks_against_measurements": ["This model missed our pass mark against published processes (70% of each outcome right, and temperatures within 50 K, better than guessing their median and 75% in order). So did an earlier version, whose cases guided its changes. It ran at its own doses, on flat faces, and is fitted to no case, but wasn't built blind to any. Growth counted, self-limited or not, at any temperature that the paper tried, unless one foreign solid stayed favoured. The figures are rev-vdW-DF2's. Its new cases are too few for a pass. Of 6 processes that grew the metal, it grew it in 3, but all of those are just old cases with one more dose. In 6 that grew an oxide or a nitride, it grew no metal, but nothing else either. For 7 precursors, its temperatures of decomposition were a mean 219 K from the published ones (42% of the absolute temperature; +162 K with its sign), or 120 K (23%; +40 K) if their carbon can become graphite, against 85 K for guessing their median. Many of the published ones are only upper bounds, and one is disputed. On the old cases, which are no test of the changes, it grew the metal in 19 of the 24 that did (RPBE in 4, and rev-vdW-DF2 in 2 if every adsorbate crowds every other), and wrongly in 3 of the 11 that didn't. It was off by 78 K (16%; +58 K) in 18 lowest reported temperatures of growth, against 47 K for guessing, and by 267 K (50%; +255 K) in 8 of decomposition, or 126 K (24%; +37 K) with graphite, against 86 K. Temperatures outside 50 to 650 °C count as those ends, and without graphite 9 of the 15 precursors didn't decompose below 650 °C. Most of the processes that grew the metal burn the ligands of Ru, Rh or Ir, and none confirms the model's growth from a chloride, or of a silicide or an aluminide.", "Against the tabulated enthalpies of 26 whole reactions of 12 precursors (halides, carbonyls and RuO₄), for each molecule of precursor, the mean absolute error was 1.57 eV (47% of the mean size) in rev-vdW-DF2, 1.59 (47%) in r²SCAN+rVV10, 1.94 (57%) in optB88-vdW and 1.76 (52%) in RPBE. Every one was too far uphill in every method, so the methods' spread doesn't show this error. VASP repeated three of them in all but RPBE, and was a further 0.05 to 0.36 eV uphill (2% to 13% of the error). In rev-vdW-DF2, 93 differences between them of over 0.3 eV (5.1 on average) were 15% off, and 95% had the right sign. So rev-vdW-DF2 missed our pass mark (0.5 eV and 15%). For 3 that burn two precursors' ligands, the mean absolute error was 5.53 eV (8.9% of the mean size) in rev-vdW-DF2, 4.46 (7.1%) in r²SCAN+rVV10, 5.67 (9.1%) in optB88-vdW and 4.88 (7.8%) in RPBE. So rev-vdW-DF2 missed our pass mark (the same).", "Against 15 barriers of small molecules on Ru, Rh, Ir and NiAl, derived from measurements (three are those of functionals that match molecular beams, one of them RPBE), the mean absolute error was 0.41 eV (46% of the mean size) in rev-vdW-DF2, 0.50 (55%) in r²SCAN+rVV10, 0.35 (39%) in optB88-vdW and 0.16 (18%) in RPBE. On average rev-vdW-DF2 put the 7 from the gas 0.56 eV (77%) too low, the 5 splittings on the surface 0.29 eV (31%) too low and the 3 recombinations 0.28 eV (22%) too high. In rev-vdW-DF2, 29 differences between them of over 0.2 eV (0.87 on average) were 58% off, and 86% had the right sign. So rev-vdW-DF2 missed our pass mark (0.2 eV and 25%, with differences under 50% off and 85% right in sign). RPBE met it. Trends between faces are barely tested. No measured case had a halogen, a precursor or a large ligand, or was on Mo or a silicide.", "Against 9 binding energies of H, O and small molecules on Ru, Rh and Ir, derived from measurements, the mean absolute error was 0.33 eV (29% of the mean size) in rev-vdW-DF2, 0.49 (43%) in r²SCAN+rVV10, 0.33 (29%) in optB88-vdW and 0.29 (25%) in RPBE. In rev-vdW-DF2, all of them were too strong. RPBE's error is mostly that of NH₃ and two alkanes, which it binds too weakly or not at all. In rev-vdW-DF2, 7 differences between them of over 0.2 eV (0.61 on average) were 25% off, and 100% had the right sign. So rev-vdW-DF2 missed our pass mark (0.2 eV and 25%, with differences under 50% off and 85% right in sign). Trends between faces are barely tested. No measured case had a halogen, a precursor or a large ligand, or was on Mo or a compound."], "this_network": {"fragments": 78, "steps": {"with a saddle": 103, "with an estimated top": 4}, "layers": 12}, "how_steps_are_given": "Each functional's list is the reaction energy and the barrier (electronic, in eV), and log10 of the rate constant per second at 200, 300 and 400 °C. All are for the bare face, and count from reactants that lie apart, so crowding changes them. A rate is the constant times each reactant's coverage, and a landing's is for one site at its dose's pressure. The bonds and the prefactor are rev-vdW-DF2's, and the prefactor goes with the electronic barrier at 300 °C. The lists of fastest steps rank only scissions, chosen transfers and desorption, and not additions or most other reverse steps, which may be faster.", "cycle": {"simulation": "rev-vdW-DF2's at 400 °C", "outcome": "no growth of Ir, with solid C favoured", "route": "A closed route for one unit of film, which doesn't run at any useful rate. It's pieced together from the commonest steps in any of that simulation's cycles, with a preference for taking up a co-reactant and for ordinary by-products.", "net": {"reaction": "Ir(MeCp)(chd)(g) + 3/4 HCHO(g) → Ir(s) + cyclo[C(CH2)CHCHCHCH](g) + C6H6(g) + 3/4 CH4(g) + 3/4 H2O(g)", "electronic energy, and free energy at 200, 300 and 400 °C with each gas at 1 bar, in eV": {"rev-vdW-DF2": [-1.13, -2.49, -2.75, -3.02], "r²SCAN+rVV10": [-1.05, -2.41, -2.68, -2.94], "optB88-vdW": [-1.24, -2.6, -2.86, -3.13], "RPBE": [-1.36, -2.73, -2.99, -3.26]}, "agreement": "The functionals agree on the sign at 300 °C, where they differ by up to 0.31 eV, or 11% of its mean size.", "by_other_methods": {"about": "Enthalpy at 298 K, partly from measurement. The gases and the solid's free atoms are in each method, in Gaussians, with rev-vdW-DF2's vibrations. The atoms condense by their elements' measured enthalpies of sublimation (CRC Handbook, 2000), and a compound forms from its elements in rev-vdW-DF2. It has no spin–orbit coupling, whose lowering of a heavy atom would put deposition further downhill. No rate or simulation uses it. Against the tabulated enthalpies of 12 reductions of gaseous halides and oxides by H₂, the mean absolute error was 0.46 eV (20% of the mean size) in ωB97M-V, 0.55 (23%) in ωB97M(2) and 0.35 (15%) in CCSD(T). So ωB97M-V missed our pass mark (0.5 eV and 15%). On the 26 reactions by which the slabs' methods were checked, the mean absolute error was 0.72 eV (21% of the mean size) in ωB97M-V, 0.85 (25%) in ωB97M(2) and 0.32 (9.4%) in CCSD(T). On the 3 that burn ligands, the mean absolute error was 1.68 eV (2.7% of the mean size) in ωB97M-V, 1.68 (2.7%) in ωB97M(2) and 0.32 (2.1%) in CCSD(T) (on the 1 that gave a value). No scored case had Rh or Ir.", "enthalpy_at_25_°C_eV": {"CCSD(T)": -0.55, "ωB97M-V": -0.76, "ωB97M(2)": 0.09}}}, "doses": [{"dose": "Ir(MeCp)(chd)", "sum": "Ir(MeCp)(chd)(g) + 3 C* → Ir(s) + cyclo[C(CH2)CHCHCHCH](g) + C6H6(g) + 3 CH*", "steps": [{"step": "Ir(MeCp)(chd)(g) → Ir(MeCp)(chd)*", "rev-vdW-DF2": [-1.18, 0.0, 3.6, 3.6, 3.6], "r²SCAN+rVV10": [-1.57, 0.0, 3.6, 3.6, 3.6], "optB88-vdW": [-1.26, 0.0, 3.6, 3.6, 3.6], "RPBE": [0.53, 0.53, -7.6, -6.5, -5.7]}, {"step": "Ir(MeCp)(chd)* → Ir(cyclo[CH2CHCHCHCHCH])(MeCp)* + H*", "rev-vdW-DF2": [-2.83, 0.49, 8.9, 9.8, 10.4], "r²SCAN+rVV10": [-3.16, 0.63, 7.4, 8.5, 9.3], "optB88-vdW": [-2.6, 0.49, 9.0, 9.8, 10.4], "RPBE": [-1.2, 0.03, 13.0, 13.1, 13.1], "bonds_at_the_saddle": "C–H 1.60 Å", "log10_prefactor": 14.1}, {"step": "Ir(cyclo[CH2CHCHCHCHCH])(MeCp)* → Ir(MeCp)* + cyclo[CH2CHCHCHCHCH]*", "rev-vdW-DF2": [-0.78, 0.68, 6.1, 7.5, 8.5], "r²SCAN+rVV10": [-0.84, 0.73, 5.6, 7.1, 8.2], "optB88-vdW": [-0.82, 0.63, 6.7, 8.0, 8.9], "RPBE": [-1.55, 0.23, 10.9, 11.5, 11.9], "bonds_at_the_saddle": "Ir–C 2.55 Å", "log10_prefactor": 13.5}, {"step": "Ir(MeCp)* → Ir(cyclo[C(CH2)CHCHCHCH])* + H*", "rev-vdW-DF2": [0.12, 0.96, 3.4, 4.9, 6.0], "r²SCAN+rVV10": [0.01, 1.03, 2.7, 4.4, 5.5], "optB88-vdW": [0.18, 0.98, 3.2, 4.8, 5.9], "RPBE": [0.49, 1.1, 1.9, 3.7, 5.0], "bonds_at_the_saddle": "C–H 1.94 Å", "log10_prefactor": 13.4}, {"step": "Ir(cyclo[C(CH2)CHCHCHCH])* → Ir* + cyclo[C(CH2)CHCHCHCH]*", "rev-vdW-DF2": [0.07, 1.01, 1.9, 3.5, 4.7], "r²SCAN+rVV10": [0.05, 1.06, 1.4, 3.1, 4.4], "optB88-vdW": [0.14, 1.14, 0.5, 2.4, 3.8], "RPBE": [0.63, 1.66, -5.0, -2.1, -0.1], "bonds_at_the_saddle": "Ir–C 2.20 Å", "log10_prefactor": 12.5}, {"step": "cyclo[CH2CHCHCHCHCH]* → C6H6* + H*", "rev-vdW-DF2": [-0.47, 0.44, 9.3, 9.9, 10.4], "r²SCAN+rVV10": [-0.54, 0.41, 9.6, 10.2, 10.6], "optB88-vdW": [-0.41, 0.54, 8.2, 9.0, 9.6], "RPBE": [-0.35, 0.55, 8.1, 9.0, 9.6], "bonds_at_the_saddle": "C–H 1.50 Å", "log10_prefactor": 13.8}, {"step": "cyclo[C(CH2)CHCHCHCH]* → cyclo[C(CH2)CHCHCHCH](g)", "rev-vdW-DF2": [3.74, 3.74, -20.2, -13.3, -8.6], "r²SCAN+rVV10": [4.3, 4.3, -26.1, -18.3, -12.7], "optB88-vdW": [3.51, 3.51, -17.8, -11.4, -6.9], "RPBE": [1.94, 1.94, -1.1, 2.4, 4.9], "log10_prefactor": 19.5}, {"step": "C6H6* → C6H6(g)", "rev-vdW-DF2": [2.29, 2.29, -6.0, -1.8, 1.1], "r²SCAN+rVV10": [2.73, 2.73, -10.8, -5.8, -2.3], "optB88-vdW": [2.04, 2.04, -3.4, 0.3, 2.9], "RPBE": [0.5, 0.5, 13.0, 13.1, 13.1], "log10_prefactor": 18.3}, {"step": "C* + H* → CH*", "times": "3", "rev-vdW-DF2": [-0.47, 0.63, 6.5, 7.6, 8.4], "r²SCAN+rVV10": [-0.37, 0.68, 6.0, 7.2, 8.1], "optB88-vdW": [-0.5, 0.66, 6.2, 7.3, 8.2], "RPBE": [-0.54, 0.62, 6.6, 7.7, 8.5], "bonds_at_the_saddle": "C–H 1.53 Å", "log10_prefactor": 13.2}, {"step": "Ir* → Ir(s)", "reaction_energy_eV": {"rev-vdW-DF2": -1.83, "r²SCAN+rVV10": -1.93, "optB88-vdW": -1.73, "RPBE": -1.72}}]}, {"dose": "HCHO", "sum": "3/4 HCHO(g) + 3 CH* → 3/4 CH4(g) + 3/4 H2O(g) + 3 C*", "steps": [{"step": "HCHO(g) → HCHO*", "times": "3/4", "rev-vdW-DF2": [-1.08, 0.0, 5.2, 5.1, 5.1], "r²SCAN+rVV10": [-1.33, 0.0, 5.2, 5.1, 5.1], "optB88-vdW": [-1.03, 0.0, 5.2, 5.1, 5.1], "RPBE": [-0.27, 0.0, 2.5, 2.3, 2.1]}, {"step": "HCHO* → CH2* + O*", "times": "3/4", "rev-vdW-DF2": [-0.17, 0.98, 3.4, 5.2, 6.4], "r²SCAN+rVV10": [-0.21, 1.03, 2.9, 4.8, 6.1], "optB88-vdW": [-0.15, 0.95, 3.8, 5.5, 6.6], "RPBE": [-0.14, 0.98, 3.5, 5.2, 6.4], "bonds_at_the_saddle": "C–O 2.16 Å", "log10_prefactor": 13.8}, {"step": "CH* → C* + H*", "times": "3", "rev-vdW-DF2": [0.47, 1.1, 2.6, 4.5, 5.8], "r²SCAN+rVV10": [0.37, 1.05, 3.2, 4.9, 6.2], "optB88-vdW": [0.5, 1.17, 1.9, 3.9, 5.3], "RPBE": [0.54, 1.17, 1.9, 3.9, 5.3], "bonds_at_the_saddle": "C–H 1.53 Å", "log10_prefactor": 14.2}, {"step": "CH2* + H* → CH3*", "times": "3/4", "rev-vdW-DF2": [0.09, 0.4, 8.4, 9.2, 9.7], "r²SCAN+rVV10": [0.17, 0.41, 8.4, 9.1, 9.7], "optB88-vdW": [0.0, 0.43, 8.1, 8.9, 9.5], "RPBE": [-0.06, 0.39, 8.6, 9.3, 9.8], "bonds_at_the_saddle": "C–H 1.51 Å", "log10_prefactor": 12.7}, {"step": "CH3* + H* → CH4*", "times": "3/4", "rev-vdW-DF2": [0.13, 0.71, 5.5, 6.8, 7.7], "r²SCAN+rVV10": [0.25, 0.75, 5.1, 6.5, 7.4], "optB88-vdW": [0.08, 0.77, 4.9, 6.3, 7.3], "RPBE": [-0.22, 0.69, 5.7, 7.0, 7.9], "bonds_at_the_saddle": "C–H 1.51 Å", "log10_prefactor": 13.0}, {"step": "CH4* → CH4(g)", "times": "3/4", "rev-vdW-DF2": [0.14, 0.14, 11.4, 11.5, 11.5], "r²SCAN+rVV10": [0.19, 0.19, 10.9, 11.0, 11.1], "optB88-vdW": [0.18, 0.18, 11.0, 11.1, 11.2], "RPBE": [-0.09, 0.0, 13.0, 13.1, 13.1], "log10_prefactor": 12.7}, {"step": "H* + O* → OH*", "times": "3/4", "rev-vdW-DF2": [0.26, 1.18, 1.0, 3.1, 4.6], "r²SCAN+rVV10": [0.29, 1.33, -0.6, 1.8, 3.5], "optB88-vdW": [0.25, 1.21, 0.7, 2.9, 4.4], "RPBE": [0.2, 1.17, 1.1, 3.2, 4.7], "bonds_at_the_saddle": "O–H 1.43 Å", "log10_prefactor": 13.5}, {"step": "OH* + H* → H2O*", "times": "3/4", "rev-vdW-DF2": [-0.23, 0.56, 7.7, 8.6, 9.3], "r²SCAN+rVV10": [-0.18, 0.68, 6.4, 7.5, 8.4], "optB88-vdW": [-0.23, 0.57, 7.5, 8.5, 9.2], "RPBE": [-0.38, 0.49, 8.4, 9.3, 9.8], "bonds_at_the_saddle": "O–H 1.48 Å", "log10_prefactor": 13.6}, {"step": "H2O* → H2O(g)", "times": "3/4", "rev-vdW-DF2": [0.53, 0.53, 10.0, 10.8, 11.3], "r²SCAN+rVV10": [0.7, 0.7, 8.2, 9.3, 10.1], "optB88-vdW": [0.52, 0.52, 10.1, 10.9, 11.4], "RPBE": [0.08, 0.08, 13.0, 13.1, 13.1], "log10_prefactor": 15.5}]}]}, "competing_reactions": {"fastest_steps_of_each_reactant_and_ligand": {"Ir(MeCp)(chd)*": [{"step": "Ir(MeCp)(chd)* → Ir(chd)* + (MeCp)*", "note": "Its top isn't a converged saddle, but is held where a learned potential's was.", "rev-vdW-DF2": [-2.94, 0.32, 9.7, 10.1, 10.4], "r²SCAN+rVV10": [-3.18, 0.25, 10.5, 10.8, 11.0], "optB88-vdW": [-2.81, 0.43, 8.5, 9.1, 9.6], "RPBE": [-2.25, 1.01, 2.3, 4.0, 5.2], "log10_prefactor": 12.9}, {"step": "Ir(MeCp)(chd)* → Ir(cyclo[CH2CHCHCHCHCH])(MeCp)* + H*", "values": "as above"}, {"step": "Ir(MeCp)(chd)* → Ir(cyclo[C(CH2)CHCHCHCH])(chd)* + H*", "rev-vdW-DF2": [-2.82, 0.6, 7.7, 8.8, 9.5], "r²SCAN+rVV10": [-3.1, 0.62, 7.5, 8.6, 9.3], "optB88-vdW": [-2.63, 0.71, 6.6, 7.8, 8.7], "RPBE": [-1.71, 0.58, 8.0, 9.0, 9.7], "bonds_at_the_saddle": "C–H 1.44 Å", "log10_prefactor": 14.1}, {"step": "Ir(MeCp)(chd)* → Ir(MeCp)(chd)(g)", "rev-vdW-DF2": [1.18, 1.18, 5.9, 8.1, 9.6], "r²SCAN+rVV10": [1.57, 1.57, 1.8, 4.6, 6.6], "optB88-vdW": [1.26, 1.26, 5.0, 7.3, 8.9], "RPBE": [-0.53, 0.0, 13.0, 13.1, 13.1], "log10_prefactor": 18.5}], "HCHO*": [{"step": "HCHO* → HCO* + H*", "rev-vdW-DF2": [-0.62, 0.18, 11.6, 11.8, 12.0], "r²SCAN+rVV10": [-0.71, 0.21, 11.3, 11.6, 11.8], "optB88-vdW": [-0.61, 0.2, 11.4, 11.7, 11.9], "RPBE": [-0.69, 0.14, 12.0, 12.2, 12.3], "bonds_at_the_saddle": "C–H 1.15 Å", "log10_prefactor": 13.5}, {"step": "HCHO* → HCHO(g)", "rev-vdW-DF2": [1.08, 1.08, 7.0, 8.8, 10.0], "r²SCAN+rVV10": [1.33, 1.33, 4.3, 6.6, 8.1], "optB88-vdW": [1.03, 1.03, 7.5, 9.2, 10.4], "RPBE": [0.27, 0.27, 13.0, 13.1, 13.1], "log10_prefactor": 18.3}, {"step": "HCHO* → CH2* + O*", "values": "as above"}], "(MeCp)*": [{"step": "(MeCp)* → cyclo[C(CH2)CHCHCHCH]* + H*", "rev-vdW-DF2": [-0.49, 0.51, 9.1, 9.9, 10.4], "r²SCAN+rVV10": [-0.62, 0.43, 9.9, 10.5, 11.0], "optB88-vdW": [-0.43, 0.61, 8.0, 9.0, 9.6], "RPBE": [-0.32, 0.66, 7.5, 8.5, 9.3], "bonds_at_the_saddle": "C–H 1.38 Å", "log10_prefactor": 14.3}], "chd*": [{"step": "chd* → cyclo[CH2CHCHCHCHCH]* + H*", "rev-vdW-DF2": [-0.48, 0.44, 9.2, 9.8, 10.3], "r²SCAN+rVV10": [-0.6, 0.4, 9.6, 10.2, 10.6], "optB88-vdW": [-0.42, 0.53, 8.2, 9.0, 9.6], "RPBE": [-0.35, 0.56, 7.9, 8.8, 9.4], "bonds_at_the_saddle": "C–H 1.48 Å", "log10_prefactor": 13.7}, {"step": "chd* → chd(g)", "rev-vdW-DF2": [2.53, 2.53, -7.9, -3.2, 0.0], "r²SCAN+rVV10": [2.96, 2.96, -12.5, -7.0, -3.3], "optB88-vdW": [2.38, 2.38, -6.3, -1.9, 1.1], "RPBE": [0.81, 0.81, 10.5, 11.9, 12.9], "log10_prefactor": 19.0}]}, "the_precursor_alone": {"about": "One dose and purge of the precursor on the clean face at 400 °C, in rev-vdW-DF2's simulation.", "gases_given_off_less_taken_up_per_nm2": {"H2(g)": 6.2, "Ir(MeCp)(chd)(g)": -1.7, "C6H6(g)": 0.55}, "left_on_each_nm2": {"CCHCHCHC*": 2.6, "CCHCHC*": 0.82, "C*": 0.56}, "one_of_its_routes": "Ir(MeCp)(chd)(g) → Ir(s) + C6H6(g) + CCHCHCHC* + 3 H2(g) + C*", "steps": [{"step": "Ir(MeCp)(chd)(g) → Ir(MeCp)(chd)*", "values": "as above"}, {"step": "Ir(MeCp)(chd)* → Ir(chd)* + (MeCp)*", "values": "as above"}, {"step": "Ir(chd)* → Ir(cyclo[CH2CHCHCHCHCH])* + H*", "rev-vdW-DF2": [-0.08, 0.57, 8.1, 8.8, 9.4], "r²SCAN+rVV10": [-0.14, 0.59, 7.8, 8.7, 9.2], "optB88-vdW": [-0.04, 0.58, 8.0, 8.8, 9.3], "RPBE": [0.04, 0.87, 4.9, 6.2, 7.2], "bonds_at_the_saddle": "C–H 1.53 Å", "log10_prefactor": 13.9}, {"step": "Ir(cyclo[CH2CHCHCHCHCH])* → Ir* + cyclo[CH2CHCHCHCHCH]*", "rev-vdW-DF2": [0.1, 0.68, 4.5, 5.6, 6.4], "r²SCAN+rVV10": [0.0, 0.62, 5.2, 6.2, 6.9], "optB88-vdW": [0.19, 0.78, 3.5, 4.8, 5.7], "RPBE": [0.91, 1.55, -4.7, -2.0, -0.1], "bonds_at_the_saddle": "Ir–C 2.31 Å", "log10_prefactor": 11.6}, {"step": "cyclo[CH2CHCHCHCHCH]* → C6H6* + H*", "values": "as above"}, {"step": "(MeCp)* → cyclo[C(CH2)CHCHCHCH]* + H*", "values": "as above"}, {"step": "cyclo[C(CH2)CHCHCHCH]* → cyclo[C(CH)CHCHCHCH]* + H*", "rev-vdW-DF2": [0.59, 1.1, 2.6, 4.4, 5.7], "r²SCAN+rVV10": [0.54, 1.11, 2.6, 4.4, 5.7], "optB88-vdW": [0.68, 1.21, 1.4, 3.4, 4.9], "RPBE": [0.67, 1.19, 1.7, 3.7, 5.1], "bonds_at_the_saddle": "C–H 1.51 Å", "log10_prefactor": 14.1}, {"step": "C6H6* → C6H6(g)", "values": "as above"}, {"step": "cyclo[C(CH)CHCHCHCH]* → cyclo[C(C)CHCHCHCH]* + H*", "rev-vdW-DF2": [0.02, 0.63, 7.7, 8.7, 9.4], "r²SCAN+rVV10": [-0.04, 0.61, 8.0, 8.9, 9.6], "optB88-vdW": [0.08, 0.71, 6.9, 8.0, 8.8], "RPBE": [0.07, 0.69, 7.1, 8.2, 9.0], "bonds_at_the_saddle": "C–H 1.49 Å", "log10_prefactor": 14.3}, {"step": "cyclo[C(C)CHCHCHCH]* → cyclo[C(C)CCHCHCH]* + H*", "rev-vdW-DF2": [0.34, 0.98, 4.6, 6.3, 7.4], "r²SCAN+rVV10": [0.34, 1.02, 4.2, 5.9, 7.1], "optB88-vdW": [0.28, 0.96, 4.9, 6.5, 7.6], "RPBE": [0.17, 0.84, 6.1, 7.5, 8.5], "bonds_at_the_saddle": "C–H 1.47 Å", "log10_prefactor": 14.9}, {"step": "cyclo[C(C)CCHCHCH]* → CCHCHCHCC*", "rev-vdW-DF2": [-0.29, 0.95, 4.1, 5.8, 7.0], "r²SCAN+rVV10": [-0.3, 1.03, 3.2, 5.1, 6.4], "optB88-vdW": [-0.37, 0.93, 4.3, 6.0, 7.2], "RPBE": [-0.51, 0.8, 5.7, 7.1, 8.2], "bonds_at_the_saddle": "C–C 1.96 Å", "log10_prefactor": 14.2}, {"step": "CCHCHCHCC* → CCHCHCHC* + C*", "rev-vdW-DF2": [-0.56, 0.9, 4.0, 5.6, 6.7], "r²SCAN+rVV10": [-0.75, 0.92, 3.8, 5.4, 6.6], "optB88-vdW": [-0.4, 1.0, 3.0, 4.8, 6.0], "RPBE": [-0.23, 1.04, 2.5, 4.4, 5.7], "bonds_at_the_saddle": "C–C 1.92 Å", "log10_prefactor": 13.5}, {"step": "2 H* → H2*", "times": "3", "rev-vdW-DF2": [0.96, 1.01, 4.0, 6.0, 7.3], "r²SCAN+rVV10": [1.18, 1.19, 2.2, 4.4, 6.0], "optB88-vdW": [0.88, 0.95, 4.7, 6.5, 7.8], "RPBE": [0.77, 0.93, 4.9, 6.7, 7.9], "bonds_at_the_saddle": "H–H 0.76 Å", "log10_prefactor": 14.9}, {"step": "H2* → H2(g)", "times": "3", "rev-vdW-DF2": [0.05, 0.05, 11.1, 11.0, 11.0], "r²SCAN+rVV10": [0.06, 0.06, 11.0, 10.9, 10.9], "optB88-vdW": [0.06, 0.06, 11.0, 10.9, 10.9], "RPBE": [-0.02, 0.0, 11.8, 11.6, 11.5], "log10_prefactor": 11.4}, {"step": "Ir* → Ir(s)", "values": "as above"}]}, "by_thermodynamics": {"about": "Each reactant's most favourable overall reaction by itself or with the film, whatever its rate, among the calculated solids and this network's gases, by rev-vdW-DF2's free energy at 300 °C.", "Ir(MeCp)(chd)": {"reaction": "Ir(MeCp)(chd)(g) → Ir(s) + 33/4 C(s) + 15/4 CH4(g)", "electronic energy, and free energy at 200, 300 and 400 °C with each gas at 1 bar, in eV": {"rev-vdW-DF2": [-5.45, -7.22, -7.55, -7.87], "r²SCAN+rVV10": [-5.63, -7.41, -7.73, -8.05], "optB88-vdW": [-5.64, -7.41, -7.74, -8.06], "RPBE": [-4.45, -6.23, -6.56, -6.87]}, "agreement": "The functionals agree on the sign at 300 °C, where they differ by up to 1.18 eV, or 16% of its mean size."}, "HCHO": {"reaction": "HCHO(g) → 1/2 CO2(g) + 1/2 CH4(g)", "electronic energy, and free energy at 200, 300 and 400 °C with each gas at 1 bar, in eV": {"rev-vdW-DF2": [-1.35, -1.21, -1.19, -1.17], "r²SCAN+rVV10": [-1.45, -1.31, -1.29, -1.28], "optB88-vdW": [-1.33, -1.19, -1.17, -1.15], "RPBE": [-1.36, -1.22, -1.21, -1.19]}, "agreement": "The functionals agree on the sign at 300 °C, where they differ by up to 0.12 eV, or 10% of its mean size."}}, "decomposition_in_the_gas": {"method": "Single points in Gaussian bases in our DFT code, on PBE0-D3(BJ) structures, for the single steps that a search with the learned potential OrbMol-v2 found likeliest. Saddles have transition-state theory's rates, and bonds that break without one a ceiling, from rejoining at every collision. The rates are for 10 Pa of the vapour in 100 Pa of N2, and are forward ones alone, so less is lost where the products rejoin. Surfaces, chains and routes of several steps aren't counted, and can be far faster. Against 5 measured rates of silanes' and aluminium alkyls' eliminations at high pressure, the rates were off by a mean factor of 18.1 in ωB97M-V, 19.8 in PBE0-D3(BJ) and 86.0 in r²SCAN-D4. As free-energy barriers, in ωB97M-V, 8 differences between them of over 0.2 eV (0.68 on average) were 29% off, and 100% had the right sign. So ωB97M-V missed our pass mark (tenfold, with differences under 50% off and 85% right in sign). No transition metal's rate was checked, nor the slowing at low pressure. These rates aren't in the simulation.", "Ir(MeCp)(chd)": {"fastest_at_400_°C": "Ir(MeCp)(chd) → IrH(chd) + cyclo[C(CH2)CHCHCHCH]", "doubts": ["A cyclic diene can pass its hydrogens to the metal and on to another ligand, or lose them as H2, in several steps, which the total lacks."], "log10 of a ceiling on the calculated channels' forward rate per second at 200, 300 and 400 °C": {"ωB97M-V": [-22.2, -14.9, -9.7], "PBE0-D3(BJ)": [-22.1, -14.8, -9.7], "r²SCAN-D4": [-19.7, -12.8, -7.9], "ωB97M(2)": [-24.3, -16.7, -11.3], "CCSD(T)": [-21.0, -13.8, -8.8]}}, "HCHO": {"fastest_at_400_°C": "HCHO → CO + H2", "log10 of the calculated channels' forward rate per second at 200, 300 and 400 °C": {"ωB97M-V": [-27.2, -20.6, -16.0], "PBE0-D3(BJ)": [-26.6, -20.1, -15.5], "r²SCAN-D4": [-25.1, -18.9, -14.5], "ωB97M(2)": [-28.1, -21.3, -16.5], "CCSD(T)": [-27.1, -20.5, -15.9]}}}}, "simulated_growth": {"about": "Simulated every 25 °C. Growth is the metal's atoms a nm² in the last cycle, and counts from 0.15. It's unlimited, as in chemical vapour deposition, if it's over 30 or if a dose of the precursor by itself still deposits over a quarter as much after 200 to 1,900 s of it, on the shared steps, which lack any traps or routes that this cycle's add. That deposit may then still be changing, by tenfold or more. What one reactant deposits otherwise is named at about that share, and etching is a net loss of the metal. Such rates assume an endless supply of gas. Self-limited growth needn't be saturated, since the cycle may clear the residues that stop a reactant by itself. A window is where growth is self-limited, the metal's share of the deposit is within 9 at.% of the film's, the precursor doesn't go on depositing with its residues, and no foreign solid is named. One is named only if it's favoured at the end of every dose (in unlimited growth, of the precursor's), among the elements and the incomplete set of compounds, nearly all binary, that were calculated. The face also has to hold over one atom a nm² of each of its foreign elements, even if only in whole ligands, so a solid may be favoured within a window too. Of several, the one that gains most for each of its atoms is named, though another may be more stable. All four functionals put every checked deposition from a halide, a carbonyl or RuO4 too far uphill, by about half of its enthalpy's mean size, so a lack of growth, or etching, may be false even where they agree.", "doubt": "The precursor's carbon has no sink in the model's main runs, so any that stays shuts the face, and limits the growth by assumption. A lack of deposition by the precursor alone, or a window's upper end, is therefore no sign that it's stable. In the other limit, if its carbon can also become graphite with no barrier, which may be too easy, the precursor alone first goes on depositing at 425 °C in rev-vdW-DF2. Only bare C atoms and chains become graphite, so any other fragments can jam the face, and delay that by over 100 K.", "rev-vdW-DF2": {"outcomes": {"50 °C": "no growth of Ir", "75 to 650 °C": "no growth of Ir, with solid C favoured"}, "°C": [100, 150, 200, 250, 300, 350, 400], "Ir in a cycle": [0, 0, 0, 0, 0, 0, 0], "Ir from the precursor alone, with no sink for its carbon": [0, 0, 0, 0, 0, 0, 0], "Ir from the precursor alone, if its residues can form solids, and its carbon graphite, with no barrier": [0, 0, 0, 0, 0, 0, 0], "C left in broken ligands by its first dose": [15, 14, 15, 15, 17, 18, 17], "at_400_°C_where_the_cycles_give_no_growth": {"left_on_each_nm2": {"CCHCHCHC*": 2.6, "CCHCHC*": 1.5}, "most_limiting_step": "Ir(MeCp)(chd)* → Ir(cyclo[C(CH2)CHCHCHCH])(chd)* + H*, in the dose and purge of Ir(MeCp)(chd). Its barrier on the bare face is 0.60 eV. Made ten times faster both ways, it raises the growth a few cycles later from 0.00015 to 0.0014, the most of 26 tried that pile up no residue. Over the last 20 of 200 more cycles the mean growth is 0.0014 with that haste, and 0.00015 without."}}, "r²SCAN+rVV10": {"outcomes": {"50 °C": "no growth of Ir", "75 to 650 °C": "no growth of Ir, with solid C favoured"}, "°C": [100, 150, 200, 250, 300, 350, 400], "Ir in a cycle": [0, 0, 0, 0, 0, 0, 0], "Ir from the precursor alone, with no sink for its carbon": [0, 0, 0, 0, 0, 0, 0], "Ir from the precursor alone, if its residues can form solids, and its carbon graphite, with no barrier": [0, 0, 0, 0, 0, 0, 0], "C left in broken ligands by its first dose": [15, 16, 16, 16, 18, 19, 19], "at_400_°C_where_the_cycles_give_no_growth": {"left_on_each_nm2": {"CCHCHCHC*": 3.2, "CCHCHC*": 0.84}, "most_limiting_step": "None was found within a few cycles, but making C2H2* → C2H2(g) ten times faster both ways helps later. Over the last 20 of 200 more cycles the mean growth is 2.1e-05 with that haste, and 1.4e-07 without. No other step was followed so long."}}, "optB88-vdW": {"outcomes": {"50 °C": "no growth of Ir", "75 to 650 °C": "no growth of Ir, with solid C favoured"}, "°C": [100, 150, 200, 250, 300, 350, 400], "Ir in a cycle": [0, 0, 0, 0, 0, 0, 0], "Ir from the precursor alone, with no sink for its carbon": [0.018, 0, 0, 0, 0, 0, 0], "Ir from the precursor alone, if its residues can form solids, and its carbon graphite, with no barrier": [0.025, 0, 0, 0, 0, 0, 1.5], "C left in broken ligands by its first dose": [13, 16, 16, 17, 18, 19, 18], "at_400_°C_where_the_cycles_give_no_growth": {"left_on_each_nm2": {"CCHCHCHC*": 3.5, "CCHCHC*": 0.5}, "most_limiting_step": "Ir(MeCp)(chd)* → Ir(cyclo[CH2CHCHCHCHCH])(MeCp)* + H*, in the dose and purge of Ir(MeCp)(chd). Its barrier on the bare face is 0.49 eV. Made ten times faster both ways, it raises the growth a few cycles later from 0.0016 to 0.01, the most of 31 tried that pile up no residue. Over the last 20 of 200 more cycles the mean growth is 0.01 with that haste, and 0.0016 without."}}, "RPBE": {"outcomes": {"50 °C": "no growth of Ir, with solid C favoured", "75 to 475 °C": "no growth of Ir", "500 to 575 °C": "no growth of Ir, with solid C favoured", "600 to 650 °C": "no growth of Ir"}, "°C": [100, 150, 200, 250, 300, 350, 400], "Ir in a cycle": [0, 0, 0, 0, 0, 0, 0], "Ir from the precursor alone, with no sink for its carbon": [0, 0, 0, 0, 0, 0, 0], "Ir from the precursor alone, if its residues can form solids, and its carbon graphite, with no barrier": [0, 0, 0, 0, 0, 0, 0], "C left in broken ligands by its first dose": [0, 0, 0, 0, 0, 0, 0], "at_400_°C_where_the_cycles_give_no_growth": {"left_on_each_nm2": {"C*": 0.35}, "most_limiting_step": "Ir(MeCp)(chd)* → Ir(cyclo[CH2CHCHCHCHCH])(MeCp)* + H*, in the dose and purge of Ir(MeCp)(chd). Its barrier on the bare face is 0.03 eV. Made ten times faster both ways, it raises the growth a few cycles later from 2.5e-05 to 4.5e-05, the most of 35 tried that pile up no residue. Over the last 20 of 200 more cycles the mean growth is 3.4e-05 with that haste, and 1.9e-05 without."}}, "rev-vdW-DF2, if every adsorbate crowds every other": {"50 °C": "no growth of Ir", "75 to 650 °C": "no growth of Ir, with solid C favoured"}}, "one_simulated_cycle": {"about": "Cycle 100 of rev-vdW-DF2's simulation at 400 °C, on each nm². Only the largest amounts are given.", "doses": [{"dose": "Ir(MeCp)(chd)", "gases_given_off_less_taken_up": {}, "left_after_its_purge": {"CCHCHCHC*": 2.6, "CCHCHC*": 1.5}}, {"dose": "HCHO", "gases_given_off_less_taken_up": {"HCHO(g)": -960, "H2(g)": 960, "CO(g)": 960, "H2O(g)": 0.0066}, "left_after_its_purge": {"CCHCHCHC*": 2.6, "CCHCHC*": 1.5}}]}, "simulated_window_up_to_400_°C": {"rev-vdW-DF2": "none", "r²SCAN+rVV10": "none", "optB88-vdW": "none", "RPBE": "none", "agreement": "No functional has one.", "rev-vdW-DF2, if every adsorbate crowds every other": "none"}}